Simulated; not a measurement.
{"formula": "GaAl4P5", "space_group": "Imm2", "property": "shifts of the vibrations at Γ with pressure", "method": {"name": "harmonic modes at Γ, from force constants by perturbation theory in r²SCAN, in cells with 2% less and more volume, with the shape and atoms relaxed", "program": "The DFT code, with our own scripts for the modes and their slopes", "known_error": "In our tests on 14 insulators without moments, half of 62 measured slopes, all under 10 cm⁻¹ per GPa, were met within 0.4, and nine in ten within 1.1."}, "notes": ["A Grüneisen parameter is −d ln ν/d ln V, and a slope is that times the frequency over the bulk modulus, both at zero pressure and 0 K.", "In our tests, two codes' Grüneisen parameters differed by up to 0.15 for lines above 170 cm⁻¹, and mostly by up to 0.4 for those from 90 to 150, and none under 90 was compared. For a line near 90 cm⁻¹ that pressure softens fast, they were −5.9 and −4.4.", "Polar modes are taken at their transverse frequencies.", "The remaining notes are on the crystal's structure and ground state.", "The gap in r²SCAN is typically 20 to 30% too narrow, by our tests."], "values": {"highest_mode_slope_cm-1_per_GPa": 6.0, "highest_mode_gruneisen_parameter": 1.19, "least_gruneisen_parameter_of_modes_from_50_cm-1": -1.1, "modes": [{"frequency_cm-1": 98, "symmetry": "B1", "allowed_in": "Raman and infrared", "gruneisen_parameter": -0.6, "slope_cm-1_per_GPa": -0.6, "kinetic_energy_and_motion": "Ga 44%, P 36%, Al 20%"}, {"frequency_cm-1": 116, "symmetry": "A2", "allowed_in": "Raman", "gruneisen_parameter": -0.6, "slope_cm-1_per_GPa": -0.8, "kinetic_energy_and_motion": "P 52%, Al 48%"}, {"frequency_cm-1": 138, "symmetry": "A1", "allowed_in": "Raman and infrared", "gruneisen_parameter": 0.1, "slope_cm-1_per_GPa": 0.2, "kinetic_energy_and_motion": "Ga 39%, P 33%, Al 27%"}, {"frequency_cm-1": 140, "symmetry": "B1", "allowed_in": "Raman and infrared", "gruneisen_parameter": -1.0, "slope_cm-1_per_GPa": -1.5, "kinetic_energy_and_motion": "Al 44%, P 44%"}, {"frequency_cm-1": 153, "symmetry": "B2", "allowed_in": "Raman and infrared", "gruneisen_parameter": 0.1, "slope_cm-1_per_GPa": 0.2, "kinetic_energy_and_motion": "Ga 40%, P 32%, Al 28%"}, {"frequency_cm-1": 153, "symmetry": "A2", "allowed_in": "Raman", "gruneisen_parameter": -1.1, "slope_cm-1_per_GPa": -2.0, "kinetic_energy_and_motion": "Al 52%, P 48%"}, {"frequency_cm-1": 170, "symmetry": "B2", "allowed_in": "Raman and infrared", "gruneisen_parameter": -0.03, "slope_cm-1_per_GPa": -0.1, "kinetic_energy_and_motion": "Al 45%, P 40%, Ga 15%"}, {"frequency_cm-1": 196, "symmetry": "A1", "allowed_in": "Raman and infrared", "gruneisen_parameter": -0.46, "slope_cm-1_per_GPa": -1.0, "kinetic_energy_and_motion": "Al 56%, P 42%"}, {"frequency_cm-1": 226, "symmetry": "B2", "allowed_in": "Raman and infrared", "gruneisen_parameter": 0.71, "slope_cm-1_per_GPa": 1.8, "kinetic_energy_and_motion": "P 49%, Al 46%"}, {"frequency_cm-1": 232, "symmetry": "A1", "allowed_in": "Raman and infrared", "gruneisen_parameter": 0.91, "slope_cm-1_per_GPa": 2.3, "kinetic_energy_and_motion": "P 55%, Al 41%"}, {"frequency_cm-1": 313, "symmetry": "A1", "allowed_in": "Raman and infrared", "gruneisen_parameter": 1.07, "slope_cm-1_per_GPa": 3.7, "kinetic_energy_and_motion": "Al 36%, Ga 32%, P 31%; stretches Ga–P"}, {"frequency_cm-1": 336, "symmetry": "B2", "allowed_in": "Raman and infrared", "gruneisen_parameter": 1.16, "slope_cm-1_per_GPa": 4.3, "kinetic_energy_and_motion": "P 84%"}, {"frequency_cm-1": 342, "symmetry": "A1", "allowed_in": "Raman and infrared", "gruneisen_parameter": 1.22, "slope_cm-1_per_GPa": 4.6, "kinetic_energy_and_motion": "P 97%"}, {"frequency_cm-1": 346, "symmetry": "B1", "allowed_in": "Raman and infrared", "gruneisen_parameter": 1.48, "slope_cm-1_per_GPa": 5.7, "kinetic_energy_and_motion": "P 77%, Ga 23%; stretches Ga–P"}, {"frequency_cm-1": 353, "symmetry": "B2", "allowed_in": "Raman and infrared", "gruneisen_parameter": 1.15, "slope_cm-1_per_GPa": 4.5, "kinetic_energy_and_motion": "P 79%"}, {"frequency_cm-1": 397, "symmetry": "B2", "allowed_in": "Raman and infrared", "gruneisen_parameter": 1.11, "slope_cm-1_per_GPa": 4.9, "kinetic_energy_and_motion": "Al 78%, P 20%; stretches Al–P"}, {"frequency_cm-1": 412, "symmetry": "A1", "allowed_in": "Raman and infrared", "gruneisen_parameter": 1.43, "slope_cm-1_per_GPa": 6.5, "kinetic_energy_and_motion": "P 50%, Al 48%; stretches Al–P"}, {"frequency_cm-1": 413, "symmetry": "A2", "allowed_in": "Raman", "gruneisen_parameter": 1.63, "slope_cm-1_per_GPa": 7.5, "kinetic_energy_and_motion": "P 52%, Al 48%; stretches Al–P"}, {"frequency_cm-1": 420, "symmetry": "B1", "allowed_in": "Raman and infrared", "gruneisen_parameter": 1.5, "slope_cm-1_per_GPa": 7.0, "kinetic_energy_and_motion": "Al 50%, P 50%; stretches Al–P"}, {"frequency_cm-1": 422, "symmetry": "A1", "allowed_in": "Raman and infrared", "gruneisen_parameter": 1.42, "slope_cm-1_per_GPa": 6.7, "kinetic_energy_and_motion": "P 51%, Al 49%; stretches Al–P"}, {"frequency_cm-1": 426, "symmetry": "B2", "allowed_in": "Raman and infrared", "gruneisen_parameter": 1.45, "slope_cm-1_per_GPa": 6.8, "kinetic_energy_and_motion": "Al 51%, P 49%; stretches Al–P"}, {"frequency_cm-1": 428, "symmetry": "A2", "allowed_in": "Raman", "gruneisen_parameter": 1.38, "slope_cm-1_per_GPa": 6.6, "kinetic_energy_and_motion": "Al 52%, P 48%; stretches Al–P"}, {"frequency_cm-1": 436, "symmetry": "A1", "allowed_in": "Raman and infrared", "gruneisen_parameter": 1.29, "slope_cm-1_per_GPa": 6.2, "kinetic_energy_and_motion": "Al 54%, P 46%; stretches Al–P"}, {"frequency_cm-1": 439, "symmetry": "B1", "allowed_in": "Raman and infrared", "gruneisen_parameter": 1.24, "slope_cm-1_per_GPa": 6.1, "kinetic_energy_and_motion": "Al 53%, P 47%; stretches Al–P"}, {"frequency_cm-1": 441, "symmetry": "B2", "allowed_in": "Raman and infrared", "gruneisen_parameter": 1.26, "slope_cm-1_per_GPa": 6.2, "kinetic_energy_and_motion": "Al 52%, P 48%; stretches Al–P"}, {"frequency_cm-1": 451, "symmetry": "A1", "allowed_in": "Raman and infrared", "gruneisen_parameter": 1.12, "slope_cm-1_per_GPa": 5.6, "kinetic_energy_and_motion": "Al 52%, P 48%; stretches Al–P"}, {"frequency_cm-1": 455, "symmetry": "B2", "allowed_in": "Raman and infrared", "gruneisen_parameter": 1.19, "slope_cm-1_per_GPa": 6.0, "kinetic_energy_and_motion": "P 53%, Al 47%; stretches Al–P"}], "bulk_modulus_GPa": 90, "percent_change_of_axes_for_1_percent_of_volume": {"a": 0.34, "b": 0.34, "c": 0.32}}, "structure": {"cell": {"a": 3.873, "b": 19.354, "c": 5.471}, "sites": [["Ga", "2a", 0, 0, 0], ["Al", "4d", 0, 0.1998, 0.0002], ["Al", "4d", 0, 0.4002, 0], ["P", "2b", 0, 0.5, 0.7497], ["P", "4d", 0, 0.0999, 0.7497], ["P", "4d", 0, 0.3, 0.7502]], "relaxed_in": "r²SCAN", "starting_structure": "a guess, made by putting other elements into another crystal's structure, and relaxing or resizing it with learned potentials"}, "ground_state": {"method": "r²SCAN", "program": "dft", "energy_above_hull_meV_per_atom": 2, "magnetic_order": "none"}, "notes_on_the_results": {"notes": ["A separate calculation of its harmonic spectrum, by frozen waves, found no imaginary mode at its own wavevectors."]}, "run_times": {"this_property": ["r²SCAN relaxation in a fixed cell, 6 runs (10 atoms, 240 k-points): from 8 s (2 steps) to 17 s (4 steps) on 16 vCPUs (AMD EPYC), summing to 68 s.", "r²SCAN DFPT Γ-point phonons with their ground state, 3 runs (10 atoms, 80 k-points): 13 to 15 s each on 16 vCPUs (AMD EPYC), summing to 41 s.", "Together these used 29 vCPU-minutes."]}}